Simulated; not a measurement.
{"formula": "Mg30ZnCoO32", "space_group": "P4/mmm", "property": "Bader charges", "method": {"name": "r²SCAN+U (U = 2.3 eV on Co), with Bader's analysis of the density", "program": "our DFT code", "known_error": "In our tests on over 100 crystals, our DFT code's and VASP's mean charges of an element differed by 0.01 e in the median, and by about 0.3 e at most, in perchlorates, where our DFT code's match a calculation with all the electrons."}, "notes": ["Sites are numbered by element in the order of the structure's list, and are given only where an element's atoms differ by 0.05 e or more.", "A Bader charge is not an oxidation state: in a salt it's usually smaller, and in an alloy it also counts how the atoms share the space.", "Our own script averages the atoms' charges, and gives any maximum of the density on a bond between two like atoms of a non-metal or metalloid to those atoms.", "The remaining notes are on the crystal's structure and ground state.", "In our tests on oxides, the gap in r²SCAN with a U missed measured ones by 0.5 eV on average, and was about as often too wide as too narrow.", "r²SCAN+U can choose the wrong magnetic order, or give one to a crystal that really has none."], "caution": "The crystal's structure or ground state is in some doubt; see the notes after the results.", "structure": {"cell": {"a": 8.417, "c": 8.417}, "sites": [["Mg", "1a", 0, 0, 0], ["Mg", "1b", 0, 0, 0.5], ["Mg", "2e", 0, 0.5, 0.5], ["Mg", "2f", 0, 0.5, 0], ["Mg", "4j", 0.2501, 0.2501, 0], ["Mg", "4k", 0.2502, 0.2502, 0.5], ["Mg", "8s", 0.2501, 0, 0.25], ["Mg", "8t", 0.2501, 0.5, 0.25], ["Zn", "1c", 0.5, 0.5, 0], ["Co", "1d", 0.5, 0.5, 0.5], ["O", "2g", 0, 0, 0.25], ["O", "2h", 0.5, 0.5, 0.2498], ["O", "4i", 0, 0.5, 0.25], ["O", "4l", 0.2498, 0, 0], ["O", "4m", 0.2498, 0, 0.5], ["O", "4n", 0.247, 0.5, 0], ["O", "4o", 0.2469, 0.5, 0.5], ["O", "8r", 0.2504, 0.2504, 0.25]], "relaxed_in": "r²SCAN+U (U = 2.3 eV on Co)", "starting_structure": "a calculated one from the Materials Project"}, "values": {"mean_charges_e": {"Mg": 1.74, "Zn": 1.3, "Co": 1.32, "O": -1.72}, "charges_of_unlike_sites_e": {"O1": -1.74, "O2": -1.6, "O3": -1.74, "O4": -1.74, "O5": -1.74, "O6": -1.67, "O7": -1.68, "O8": -1.74}, "mean_basin_volumes_Å3": {"Mg": 4.5, "Zn": 8.4, "Co": 8.8, "O": 13.9}}, "ground_state": {"method": "r²SCAN+U", "program": "our DFT code", "energy_above_hull_meV_per_atom": 3, "magnetic_order": "ferromagnetic", "kind_of_order_is_decided_in_this_method": false}, "notes_on_the_results": {"notes": ["The remaining notes are on the crystal's structure and ground state.", "The magnetic order is undecided, since the lowest states are too close to rank with confidence. The spins lie 8.4 Å or more apart and hardly couple, so they would be paramagnetic at all but the lowest temperatures."]}, "run_times": {"this_property": ["Our DFT code, r²SCAN+U single point with Bader charges (64 atoms, 80 k-points, spin-polarised): 74 s on 16 vCPUs (AMD EPYC)."]}}